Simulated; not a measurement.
{"formula": "K2AsH", "space_group": "Cmcm", "property": "effective masses", "method": {"name": "r²SCAN+rVV10 without spin–orbit coupling or phonons, as the bare bands' conductivity masses, averaged over each edge's carriers at 300 K", "program": "The DFT code and BoltzTraP2 26.3.1", "known_error": "We have no test on bands as narrow as its holes', whose masses depend strongly on the functional, and whose real carriers often hop as small polarons, while in our tests the electrons' masses of 12 semiconductors were 8% off HSE06's."}, "notes": ["A carrier's mass is the harmonic mean over directions.", "The distance to the next band is the least at one k-point, among the states within 0.1 eV of the edge.", "Coordinates of k are in the reciprocal axes of the conventional cell.", "The remaining notes are on the crystal's structure and ground state.", "The gap in r²SCAN+rVV10 is typically 20 to 30% too narrow, by our tests."], "structure": {"cell": {"a": 8.081, "b": 7.527, "c": 8.075}, "sites": [["K", "8e", 0.2485, 0, 0], ["As", "4c", 0, 0.255, 0.25], ["H", "4c", 0, 0.0501, 0.25]], "relaxed_in": "r²SCAN+rVV10", "starting_structure": "a calculated one from the Alexandria database"}, "values": {"electron_mass_mₑ": 0.3, "electron_masses_by_direction_mₑ": {"along c": 0.26, "along a": 0.26, "along b": 0.46}, "electron_density_of_states_mass_mₑ": 0.3, "effective_density_of_conduction_states_at_300_K_per_cm3": 4.2e+18, "conduction_bottom_at": "Γ", "distance_to_the_next_conduction_band_eV": 0.56, "hole_mass_mₑ": 3.5, "hole_masses_by_direction_mₑ": {"along b": 1.6, "along c": 7.7, "along a": 8.3}, "hole_density_of_states_mass_mₑ": 6.2, "effective_density_of_valence_states_at_300_K_per_cm3": 3.9e+20, "valence_top_at": "zone-boundary point k = (1, 0, 0)", "distance_to_the_next_valence_band_eV": 0.0}, "ground_state": {"method": "r²SCAN+rVV10", "program": "dft", "energy_above_hull_meV_per_atom": 0, "magnetic_order": "none"}, "notes_on_the_results": {"notes": ["The valence band comes within 0.02 eV of its top at Γ too."]}, "run_times": {"this_property": ["r²SCAN+rVV10 single point with band energies (8 atoms, 32 k-points, bands at 50 k-points): 6 s on 4 vCPUs (AMD EPYC).", "r²SCAN+rVV10 single point with band energies, 5 runs (8 atoms, 32 k-points): from 6 s (bands at 107 k-points) to 10 s (bands at 320 k-points) on 16 vCPUs (AMD EPYC), summing to 41 s.", "BoltzTraP2, band interpolation and Boltzmann transport (8 atoms, 5 bands, 657 irreducible k-points): 17 s on 4 vCPUs (Intel Xeon).", "Together these used 12 vCPU-minutes."]}}